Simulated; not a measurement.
{"formula": "Ni5CuZn4", "space_group": "P4/mmm", "property": "electric field gradients and quadrupole couplings", "method": {"name": "r²SCAN", "program": "our DFT code", "known_error": "In our tests on 74 crystals, 83 quadrupole couplings of various elements lay typically 10% from the measured ones, and within 25% four times in five, though small ones can be far off."}, "notes": ["The gradients are for atoms at rest. Vzz is the tensor's principal value of largest size. A coupling is the size of eQVzz/h, for the isotope's tabulated quadrupole moment Q (Stone, IAEA, INDC(NDS)-0833, 2021). A site's number counts its element's sites in the structure's order."], "caution": "Some of these results are doubtful; see the notes after them.", "values": {"sites": {"Ni1": {"Vzz_1e21_V_per_m2": 0.07, "asymmetry": 0.0, "isotope": "61Ni", "quadrupole_coupling_size_MHz": 0.257, "highest_NQR_line_MHz": 0.129}, "Ni2": {"Vzz_1e21_V_per_m2": -0.44, "asymmetry": 0.0, "isotope": "61Ni", "quadrupole_coupling_size_MHz": 1.72, "highest_NQR_line_MHz": 0.861}, "Ni3": {"Vzz_1e21_V_per_m2": 0.31, "asymmetry": 0.0, "isotope": "61Ni", "quadrupole_coupling_size_MHz": 1.21, "highest_NQR_line_MHz": 0.603}, "Cu": {"Vzz_1e21_V_per_m2": 0.7, "asymmetry": 0.0, "Vzz_axis": "along c (towards a neighbouring Zn)", "isotope": "63Cu", "quadrupole_coupling_size_MHz": 3.73, "highest_NQR_line_MHz": 1.87}, "Zn1": {"Vzz_1e21_V_per_m2": 0.4, "asymmetry": 0.0, "isotope": "67Zn", "quadrupole_coupling_size_MHz": 1.19, "highest_NQR_line_MHz": 0.357}, "Zn2": {"Vzz_1e21_V_per_m2": -0.29, "asymmetry": 0.0, "isotope": "67Zn", "quadrupole_coupling_size_MHz": 0.845, "highest_NQR_line_MHz": 0.253}}}, "structure": {"cell": {"a": 2.876, "c": 13.805}, "sites": [["Ni", "1a", 0, 0, 0], ["Ni", "2g", 0, 0, 0.2015], ["Ni", "2g", 0, 0, 0.4025], ["Cu", "1d", 0.5, 0.5, 0.5], ["Zn", "2h", 0.5, 0.5, 0.101], ["Zn", "2h", 0.5, 0.5, 0.3041]], "relaxed_in": "r²SCAN", "starting_structure": "a calculated one from the Alexandria database"}, "ground_state": {"method": "r²SCAN", "program": "our DFT code", "energy_above_hull_meV_per_atom": 20, "magnetic_order": "none"}, "notes_on_the_results": {"notes": ["At Cu, a coarser mesh of k-points changes the gradient by 6%.", "By Löwdin's projections, Cu's d orbitals hold 9.77 electrons, and dxy + dx²−y² − (dxz + dyz)/2 − dz² is +0.01, with z along the axis of Vzz. These counts move charge from anions to cations, so they compare only between sites with like neighbours, and to about 0.03 electron. A positive imbalance makes Vzz more positive, but uneven p orbitals, which aren't counted, often outweigh it.", "The gradient at Ni1, Ni2 and Ni3 is less sure than the known error says. In our repeats of gradients over 0.3 × 10²¹ V/m² that passed our other checks, our DFT code's and VASP's sizes differed by over a quarter at 17 of 48 sites of Ni and 12 of 44 of Ir, against 4% of all others.", "At Ni1, Ni2, Ni3, Zn1 and Zn2, a coarser mesh of k-points may change the gradient by up to a quarter, or by 0.04 × 10²¹ V/m² where it is small."]}, "run_times": {"this_property": ["Our DFT code, r²SCAN single point with electric field gradients (10 atoms, 3,528 k-points): 35 s on 16 vCPUs (AMD EPYC).", "Our DFT code, r²SCAN single point with electric field gradients (10 atoms, 1,734 k-points): 64 s on 4 vCPUs (AMD EPYC).", "Our DFT code, r²SCAN single point (10 atoms, 864 k-points): 45 s on 4 vCPUs (AMD EPYC).", "Together these used 17 vCPU-minutes."]}}